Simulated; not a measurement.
{"material": "amorphous Ti₀.₇Ta₀.₃O₁.₅₆N₀.₃₉ on GaSb", "family": "amorphous insulators on silicon, germanium and other cubic channels", "design": {"channel": "GaSb", "host": "Ti", "guest": "Ta", "share": 0.3, "nitrogen": 0.2}, "what": "one cell of amorphous Ti₀.₇Ta₀.₃O₁.₅₆N₀.₃₉", "formula": "Ta11Ti26N15O57", "method": "Quenched from the melt with the learned potential PET-MAD, which also gave the vibrations, and relaxed with its cell in r²SCAN (our DFT code). The gap with vibrations is from one snapshot, so its difference from the gap at rest is noisy. A gap is at Γ. It passes over one filled level for every 20 anions, and up to as many empty ones that are spread over fewer than ten atoms. Our DFT code is version 0.2.0, and VASP is version 6.6.1, in our patched build r10. PET-MAD gives forces in two ways, as the gradient of its energy and by a quicker direct prediction, which needn't agree with it. This cell was quenched with the gradient, and the glasses in the method's own check against measurements with the direct forces. The optical permittivity is from r²SCAN in VASP.", "check_against_measurements": {"summary": "This method failed its check, against internal photoemission from one group on 12 channels and photoemission from seven groups on silicon. Between channels, a change in the insulator's conduction edge over the channel's valence edge was 0.68 eV off (root mean square), where 0.5 was allowed and predicting no change gives 0.70. A change of insulator was 0.69 eV off for electrons, against 0.64, and 0.87 for holes, against 0.92. Without silica, both were about twice as far off as predicting no change. Against internal photoemission, the conduction edges of insulators other than silica lay 0.5 eV too low on silicon, on average, and 0.5 eV too high on germanium. Barriers for holes were 0.7 eV too high on average, and Al₂O₃'s and HfO₂'s on silicon 0.9 to 2.3 eV too high. Nine of the alloy channels weren't compared, SiGe among them. The channel's gap, which the barrier for electrons subtracts, is unchecked, as are the density, the permittivity and the bonds.", "properties": {}}, "caveats": ["By our own rule, a cell is partly crystallised if its cations' strongest Bragg peak is over half a perfect crystal's. Glassy ones have 0.15 to 0.4 of it, and some lie between.", "The hybrid's gaps of these glasses can miss those of real films by about 2 eV either way. Silica's is 9.9 eV against a measured 8.9 (Afanas'ev and Stesmans, 2000)."], "quench_ps": 14.4, "partly_crystallised": false, "density_g_cm3": 4.902, "optical_permittivity_zz": 5.399, "gap_ev": {"r2scan": 2.867, "hse06": 3.843, "dielectric_dependent_pbe0": 4.052, "dielectric_dependent_pbe0_with_vibrations": 3.924}, "cations": {"Ta": {"anions_around": 5.455, "median_bond_angstrom": 1.991}, "Ti": {"anions_around": 5.308, "median_bond_angstrom": 1.94}}, "largest_force_left_ev_angstrom": 0.071, "structure_from_learned_potential": {"lattice_angstrom": [[11.421, 0.0, 0.0], [0.0, 11.421, 0.0], [0.0, 0.0, 11.421]], "sites_fractional": [["O", 0.3723, 0.3992, 0.119], ["O", 0.0682, 0.1878, 0.4667], ["O", 0.5242, 0.2005, 0.2108], ["O", 0.4202, 0.7939, 0.4646], ["N", 0.5468, 0.8979, 0.6248], ["O", 0.3943, 0.4751, 0.3497], ["Ti", 0.5386, 0.1782, 0.8656], ["Ti", 0.3167, 0.8684, 0.1021], ["Ti", 0.2964, 0.1913, 0.75], ["O", 0.9681, 0.8083, 0.6932], ["Ti", 0.5583, 0.8832, 0.997], ["O", 0.7008, 0.2354, 0.3708], ["N", 0.7523, 0.823, 0.5334], ["Ti", 0.988, 0.5023, 0.4675], ["Ti", 0.6296, 0.1469, 0.0893], ["O", 0.6258, 0.6069, 0.5104], ["Ta", 0.4758, 0.4667, 0.8352], ["O", 0.2252, 0.644, 0.442], ["N", 0.4614, 0.3089, 0.7582], ["O", 0.255, 0.0109, 0.0879], ["Ta", 0.4697, 0.3654, 0.2467], ["Ta", 0.3861, 0.9373, 0.574], ["Ti", 0.7527, 0.9001, 0.3848], ["O", 0.9382, 0.9655, 0.4254], ["N", 0.8396, 0.4763, 0.5594], ["N", 0.9072, 0.382, 0.3487], ["Ti", 0.1559, 0.3075, 0.5559], ["O", 0.7529, 0.4286, 0.7667], ["O", 0.0524, 0.427, 0.613], ["N", 0.0052, 0.113, 0.2429], ["Ta", 0.9113, 0.4207, 0.7297], ["O", 0.6255, 0.375, 0.5507], ["O", 0.9509, 0.286, 0.8095], ["O", 0.1401, 0.2335, 0.7019], ["Ti", 0.5716, 0.1446, 0.3794], ["O", 0.3549, 0.078, 0.6556], ["Ta", 0.0581, 0.2717, 0.2945], ["N", 0.9502, 0.9174, 0.1156], ["O", 0.2151, 0.5448, 0.2012], ["Ta", 0.3138, 0.7405, 0.8374], ["N", 0.6203, 0.8004, 0.3545], ["O", 0.0365, 0.3853, 0.1556], ["O", 0.5958, 0.7714, 0.8743], ["Ti", 0.9957, 0.9298, 0.2771], ["Ti", 0.9139, 0.8993, 0.8121], ["Ta", 0.9341, 0.0944, 0.538], ["Ta", 0.9426, 0.0817, 0.081], ["O", 0.762, 0.6369, 0.9846], ["O", 0.3345, 0.8335, 0.2695], ["O", 0.8526, 0.8276, 0.2741], ["Ti", 0.0414, 0.6364, 0.932], ["N", 0.5566, 0.5584, 0.7339], ["Ti", 0.684, 0.5104, 0.6252], ["Ti", 0.4951, 0.8942, 0.3126], ["O", 0.2383, 0.3024, 0.9575], ["O", 0.3828, 0.1446, 0.8942], ["O", 0.8626, 0.2459, 0.5673], ["O", 0.3132, 0.3003, 0.5837], ["O", 0.0664, 0.1699, 0.0054], ["O", 0.2036, 0.272, 0.212], ["O", 0.7034, 0.8419, 0.0709], ["O", 0.1438, 0.5189, 0.9821], ["Ti", 0.5917, 0.7586, 0.5098], ["Ta", 0.678, 0.9912, 0.6549], ["O", 0.7855, 0.6142, 0.1977], ["O", 0.2289, 0.9119, 0.5057], ["O", 0.1083, 0.8133, 0.3024], ["O", 0.9672, 0.5452, 0.8222], ["O", 0.5595, 0.1503, 0.5508], ["Ti", 0.7865, 0.3373, 0.4627], ["O", 0.6379, 0.0113, 0.3033], ["Ta", 0.844, 0.7653, 0.0965], ["Ti", 0.0341, 0.1404, 0.8147], ["O", 0.1982, 0.7586, 0.0919], ["O", 0.6003, 0.2651, 0.9849], ["O", 0.444, 0.0125, 0.4195], ["O", 0.5991, 0.4503, 0.2091], ["O", 0.9335, 0.0339, 0.9069], ["O", 0.3476, 0.5739, 0.8457], ["O", 0.9238, 0.7845, 0.9323], ["Ti", 0.2428, 0.5127, 0.3578], ["O", 0.7629, 0.0456, 0.5186], ["N", 0.9701, 0.0447, 0.6861], ["Ti", 0.8669, 0.7256, 0.6069], ["N", 0.188, 0.0798, 0.837], ["Ti", 0.2521, 0.7967, 0.404], ["O", 0.7633, 0.91, 0.7715], ["O", 0.5799, 0.5125, 0.9585], ["O", 0.8134, 0.4184, 0.0956], ["O", 0.973, 0.6556, 0.5136], ["O", 0.7647, 0.6551, 0.7159], ["Ti", 0.6677, 0.6398, 0.8488], ["Ti", 0.4887, 0.2857, 0.5729], ["Ti", 0.6999, 0.5175, 0.0905], ["Ti", 0.1091, 0.6761, 0.1943], ["O", 0.4641, 0.2761, 0.4021], ["Ta", 0.2017, 0.3989, 0.0826], ["N", 0.9845, 0.6383, 0.0978], ["O", 0.4871, 0.8972, 0.146], ["O", 0.3363, 0.8191, 0.6979], ["O", 0.1529, 0.7312, 0.8573], ["O", 0.6385, 0.1139, 0.7564], ["O", 0.7896, 0.138, 0.0975], ["Ti", 0.9161, 0.4975, 0.2092], ["O", 0.018, 0.5795, 0.3127], ["N", 0.3886, 0.829, 0.9549], ["Ti", 0.2304, 0.1302, 0.9805], ["N", 0.1392, 0.3961, 0.4092], ["N", 0.5777, 0.0425, 0.9767]]}, "structure_after_r2scan": {"lattice_angstrom": [[11.607, -0.049, -0.092], [-0.049, 11.137, 0.013], [-0.092, 0.013, 11.419]], "sites_fractional": [["O", 0.3705, 0.4014, 0.1273], ["O", 0.0668, 0.1881, 0.465], ["O", 0.5314, 0.2032, 0.2152], ["O", 0.4188, 0.792, 0.4625], ["N", 0.5515, 0.8947, 0.6185], ["O", 0.3995, 0.4802, 0.3562], ["Ti", 0.5338, 0.1794, 0.8731], ["Ti", 0.3148, 0.8676, 0.1013], ["Ti", 0.2995, 0.1914, 0.751], ["O", 0.9509, 0.7945, 0.6919], ["Ti", 0.5567, 0.8838, 0.0011], ["O", 0.7028, 0.241, 0.3792], ["N", 0.7544, 0.8039, 0.5208], ["Ti", 0.9944, 0.5096, 0.4638], ["Ti", 0.6376, 0.1594, 0.0921], ["O", 0.6063, 0.5941, 0.5155], ["Ta", 0.4691, 0.4661, 0.845], ["O", 0.2235, 0.6445, 0.448], ["N", 0.4537, 0.3067, 0.7644], ["O", 0.259, 0.016, 0.097], ["Ta", 0.4709, 0.3692, 0.2525], ["Ta", 0.3921, 0.937, 0.5714], ["Ti", 0.749, 0.8851, 0.3763], ["O", 0.9422, 0.9669, 0.4261], ["N", 0.8371, 0.4948, 0.5542], ["N", 0.9128, 0.3792, 0.3496], ["Ti", 0.1598, 0.3093, 0.5554], ["O", 0.7593, 0.4164, 0.7601], ["O", 0.0522, 0.4282, 0.608], ["N", 0.0082, 0.1109, 0.2392], ["Ta", 0.9139, 0.4135, 0.7225], ["O", 0.6226, 0.3645, 0.565], ["O", 0.9616, 0.2855, 0.8122], ["O", 0.1438, 0.2283, 0.6984], ["Ti", 0.5769, 0.142, 0.3786], ["O", 0.3649, 0.0837, 0.6532], ["Ta", 0.0596, 0.2716, 0.2956], ["N", 0.9492, 0.9173, 0.1129], ["O", 0.2153, 0.5488, 0.2035], ["Ta", 0.3067, 0.7452, 0.8346], ["N", 0.6136, 0.7899, 0.3495], ["O", 0.0356, 0.3855, 0.1541], ["O", 0.5899, 0.7771, 0.8738], ["Ti", 0.9932, 0.9316, 0.2769], ["Ti", 0.9074, 0.8995, 0.8025], ["Ta", 0.9361, 0.0932, 0.541], ["Ta", 0.9447, 0.0841, 0.0743], ["O", 0.7612, 0.6323, 0.983], ["O", 0.3333, 0.8219, 0.2668], ["O", 0.8535, 0.8235, 0.2701], ["Ti", 0.038, 0.6401, 0.9253], ["N", 0.5545, 0.5492, 0.7409], ["Ti", 0.6785, 0.5061, 0.6331], ["Ti", 0.4889, 0.8867, 0.3122], ["O", 0.2469, 0.307, 0.9594], ["O", 0.3835, 0.1364, 0.8981], ["O", 0.8719, 0.2555, 0.5747], ["O", 0.3144, 0.3067, 0.5843], ["O", 0.0733, 0.1706, 0.0043], ["O", 0.2014, 0.2715, 0.2114], ["O", 0.701, 0.8396, 0.0713], ["O", 0.1393, 0.5215, 0.9832], ["Ti", 0.591, 0.7509, 0.5083], ["Ta", 0.6704, 0.0061, 0.6532], ["O", 0.7866, 0.6134, 0.1968], ["O", 0.2357, 0.9208, 0.4996], ["O", 0.1096, 0.8165, 0.2996], ["O", 0.966, 0.5459, 0.8133], ["O", 0.567, 0.1389, 0.5507], ["Ti", 0.7959, 0.345, 0.4627], ["O", 0.643, 0.0082, 0.3083], ["Ta", 0.8434, 0.7655, 0.0918], ["Ti", 0.0418, 0.1375, 0.8155], ["O", 0.1917, 0.7621, 0.0851], ["O", 0.5968, 0.2766, 0.9881], ["O", 0.445, 0.0131, 0.4123], ["O", 0.5974, 0.4566, 0.2142], ["O", 0.9361, 0.0337, 0.9045], ["O", 0.3453, 0.5785, 0.8446], ["O", 0.92, 0.7837, 0.9288], ["Ti", 0.2498, 0.515, 0.36], ["O", 0.7707, 0.0444, 0.5269], ["N", 0.9769, 0.0378, 0.6874], ["Ti", 0.8612, 0.7028, 0.5986], ["N", 0.1928, 0.0776, 0.8396], ["Ti", 0.2487, 0.799, 0.4016], ["O", 0.759, 0.921, 0.7665], ["O", 0.5724, 0.5207, 0.9673], ["O", 0.8071, 0.4111, 0.1008], ["O", 0.9852, 0.6626, 0.5095], ["O", 0.7513, 0.6529, 0.7177], ["Ti", 0.6611, 0.6424, 0.8515], ["Ti", 0.4884, 0.2775, 0.5769], ["Ti", 0.6977, 0.5161, 0.0926], ["Ti", 0.1053, 0.6782, 0.1894], ["O", 0.4671, 0.2744, 0.4082], ["Ta", 0.2004, 0.401, 0.0856], ["N", 0.9799, 0.6371, 0.0933], ["O", 0.4842, 0.8936, 0.1469], ["O", 0.338, 0.8233, 0.6946], ["O", 0.1476, 0.7369, 0.8507], ["O", 0.631, 0.1232, 0.7622], ["O", 0.7953, 0.1432, 0.0938], ["Ti", 0.9154, 0.4964, 0.2036], ["O", 0.0168, 0.5829, 0.3077], ["N", 0.3842, 0.8328, 0.954], ["Ti", 0.235, 0.1327, 0.9844], ["N", 0.1435, 0.3986, 0.4074], ["N", 0.5821, 0.0479, 0.9878]]}, "run_times": ["r²SCAN and HSE06 on the channel's crystal in our DFT code (8 atoms): 64 s on 16 vCPUs (AMD EPYC).", "melt and quench of the insulator on the channel with PET-MAD, 10 runs (256 atoms): 622 to 1,309 s each on 16 vCPUs (AMD EPYC, Intel Xeon).", "r²SCAN relaxation of the stack in our DFT code, 10 runs (256 atoms): 350 to 679 s each on 16 vCPUs (AMD EPYC, Intel Xeon).", "melt, quench and vibrations of the glass with PET-MAD, on its energy's gradient, 6 runs (109 atoms): 3,675 to 4,419 s each on 4 vCPUs (AMD EPYC).", "r²SCAN relaxation of the glass in our DFT code, 6 runs (109 atoms): 153 to 516 s each on 16 vCPUs (AMD EPYC, Intel Xeon).", "levels of the glass in our DFT code, once with HSE06 and twice with dielectric-dependent PBE0, 6 runs (109 atoms): 297 to 868 s each on 16 vCPUs (AMD EPYC, Intel Xeon)."]}